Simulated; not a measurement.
{"formula": "ScP3O9", "space_group": "Cc", "property": "Seebeck coefficient against doping and temperature", "of": {"carriers": "electrons"}, "method": {"name": "Boltzmann equation at a constant relaxation time, on r²SCAN's bands with spin–orbit coupling", "program": "The DFT code and BoltzTraP2 26.3.1", "known_error": "In our only tests with gaps over 1 eV in r²SCAN, on three oxides and TiCoSb, whose gaps reach 2.2 eV, it fell short of all 14 measured coefficients, typically by a third."}, "notes": ["BoltzTraP2 interpolated the bands from 76 k-points that symmetry leaves distinct, and misses further points near the edges by about 2 meV.", "Each mass is that of one parabolic band with as many electrons and the same conductivity or Seebeck coefficient.", "The values without an axis are for grains of all orientations side by side. In so low a symmetry the axes are the conductivity's principal ones, which are found anew at each doping and temperature.", "While one sign of carrier conducts, the coefficient depends on how the relaxation time changes with energy, and not on its length. The second set of values has scattering in proportion to the density of states, which in doped crystals missed measurements by more, nearly always falling short, and sometimes had the wrong sign.", "Doping only moves the Fermi level in the static crystal's bands, which is crude at 10²¹ per cm³. Phonon drag and polarons are left out, and whether the crystal can be so doped or so heated isn't calculated.", "The remaining notes are on the crystal's structure and ground state.", "The gap in r²SCAN is typically 20 to 30% too narrow, by our tests."], "caution": "Some of these results are doubtful; see the notes after them.", "values": {"net_doping_per_cm3": [1e+18, 1e+19, 1e+20, 1e+21], "seebeck_coefficient_microvolt_per_K": {"300 K": [-702, -504, -307, -122], "600 K": [-786, -588, -389, -193], "900 K": [-827, -629, -430, -232]}, "seebeck_coefficient_with_scattering_by_density_of_states_microvolt_per_K": {"300 K": [-642, -444, -248, -61], "600 K": [-737, -539, -341, -143], "900 K": [-786, -588, -389, -190]}, "seebeck_coefficient_by_axis_microvolt_per_K": {"best conducting": {"300 K": [-699, -500, -304, -118], "600 K": [-781, -582, -384, -187], "900 K": [-822, -624, -425, -227]}, "second": {"300 K": [-701, -503, -306, -118], "600 K": [-798, -600, -402, -205], "900 K": [-837, -639, -440, -242]}, "third": {"300 K": [-715, -516, -320, -135], "600 K": [-787, -588, -390, -195], "900 K": [-830, -631, -433, -235]}}, "conductivity_over_relaxation_time_1e18_per_ohm_m_s": {"300 K": [0.0035, 0.035, 0.34, 2.5], "600 K": [0.0013, 0.013, 0.13, 1.1], "900 K": [0.00073, 0.0073, 0.072, 0.66]}, "conductivity_over_relaxation_time_by_axis_1e18_per_ohm_m_s": {"best conducting": {"300 K": [0.0062, 0.062, 0.6, 4.4], "600 K": [0.0023, 0.023, 0.23, 1.9], "900 K": [0.0012, 0.012, 0.12, 1.1]}, "second": {"300 K": [0.0023, 0.022, 0.22, 1.6], "600 K": [0.00088, 0.0088, 0.087, 0.76], "900 K": [0.00051, 0.0051, 0.05, 0.46]}, "third": {"300 K": [0.0021, 0.021, 0.2, 1.6], "600 K": [0.00086, 0.0086, 0.084, 0.72], "900 K": [0.00047, 0.0047, 0.047, 0.42]}}, "fermi_level_above_the_conduction_band_bottom_eV": {"300 K": [-0.16, -0.1, -0.04, 0.03], "600 K": [-0.39, -0.27, -0.15, -0.03], "900 K": [-0.65, -0.47, -0.29, -0.11]}, "conductivity_mass_in_electron_masses": {"300 K": [8.0, 8.0, 8.3, 11], "600 K": [21, 21, 21, 25], "900 K": [38, 39, 39, 43]}, "seebeck_mass_in_electron_masses": {"300 K": [5.0, 5.0, 5.0, 4.6], "600 K": [4.8, 4.8, 4.8, 4.5], "900 K": [4.4, 4.4, 4.4, 4.2]}, "highest_power_factor_over_relaxation_time_1e10_W_per_m_K2_s": {"300 K": 4.6, "600 K": 4.2, "900 K": 3.5}, "doping_at_that_power_factor_per_cm3": {"300 K": 4e+20, "600 K": 9e+20, "900 K": 1e+21}, "seebeck_coefficient_at_that_power_factor_microvolt_per_K": {"300 K": -184, "600 K": -199, "900 K": -232}, "gap_of_these_bands_eV": 5.81}, "structure": {"cell": {"a": 13.619, "b": 6.569, "c": 9.718, "beta": 127.13}, "sites": [["Sc", "4a", 0, 0.2358, 0], ["P", "4a", 0.1439, 0.1044, 0.829], ["P", "4a", 0.2417, 0.4329, 0.7285], ["P", "4a", 0.3543, 0.0851, 0.6691], ["O", "4a", 0.0397, 0.1228, 0.8393], ["O", "4a", 0.1285, 0.0444, 0.2018], ["O", "4a", 0.1536, 0.4182, 0.0952], ["O", "4a", 0.1709, 0.323, 0.7908], ["O", "4a", 0.2599, 0.2615, 0.6295], ["O", "4a", 0.2692, 0.067, 0.0145], ["O", "4a", 0.3621, 0.4905, 0.3824], ["O", "4a", 0.3974, 0.0217, 0.3318], ["O", "4a", 0.4488, 0.1678, 0.653]], "relaxed_in": "r²SCAN", "starting_structure": "a calculated one from the Materials Cloud three-dimensional crystals database, as copied in the data set Massive Atomic Diversity"}, "ground_state": {"method": "r²SCAN", "program": "dft", "energy_above_hull_meV_per_atom": 8, "magnetic_order": "none"}, "notes_on_the_results": {"notes": ["The electrons are so heavy that they may hop rather than move in bands, which the calculation assumes.", "The bands have a gap of 5.81 eV, against a gap of 5.82 eV without spin–orbit coupling.", "Within 0.3 eV of their bottom, the conduction bands have minima at Γ (one valley), at a point near k = (0.01, 0.21, 0) (2 valleys, 0.09 eV higher), at a point near k = (0.33, 0, −0.31) (2 valleys, in one spin–orbit branch, 0.14 eV higher), at the zone-boundary point k = (1, 0, 0) (one valley, in one spin–orbit branch, 0.15 eV higher) and further off at other points. Here k is in the reciprocal axes of the conventional cell. Valleys with a barrier of under 15 meV between them count as one. Where the coupling parts the spins, a valley that is named for a point may lie beside it.", "The highest power factor is sought among the dopings of 10¹⁷ to 10²¹ per cm³ that give the coefficient the carriers' own sign, and leave the Fermi level within 0.5 eV of the gap. At 900 K it is still rising at one of those limits.", "The remaining notes are on the crystal's structure and ground state.", "The crystal lies 8 meV per atom above another structure of this formula, one from the Materials Project in space group I-43d."]}, "run_times": {"this_property": ["r²SCAN+SOC single point with band energies, 2 runs (26 atoms, 36 k-points): 35 s (bands at 37 k-points) and 2.6 min (bands at 79 k-points) on 16 vCPUs.", "BoltzTraP2, band interpolation and Boltzmann transport (26 atoms, 40 bands, 76 irreducible k-points): 9 s on 4 vCPUs (AMD EPYC).", "BoltzTraP2, band interpolation and search for valleys (26 atoms, 40 bands, 76 irreducible k-points): 4 s on 4 vCPUs (AMD EPYC).", "Together these used 52 vCPU-minutes."]}}